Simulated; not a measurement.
{"material": "amorphous Al₉₄Y₆ oxide", "family": "amorphous high-κ oxides", "design": {"base": "Al", "second": "Y", "second_percent": 6, "third": null, "third_percent": 0, "fourth": null, "fourth_percent": 0, "nitrogen": 0}, "nominal_atomic_percent": {"Al": 37.6, "O": 60.0, "Y": 2.4}, "method": "One cell of this glass, which learned potentials quenched from the melt and DFT then relaxed. One cell's values scatter about the glass's. Springs kept the hot anions from pairing. So fast a quench leaves more disorder than a real glass has, and the composition may really crystallise or unmix. VASP then calculated the cells in r²SCAN+rVV10 at one k-point, without spin. A cell counts as relaxed if no force is over 0.15 eV/Å. A learned potential proposes how the ions follow a strain or a field, and directions in which it slides are pinned. That can leave one cell's modulus a fifth too high. The moduli are Voigt's averages, an upper bound. Neighbours are counted within 1.32 times the cation's usual distance to its three nearest anions, and their means are over the cations. The mean bond length averages each kind of bond's median. The formation energy is from the elements' crystals and molecules, whose runs had their own cutoff and k-meshes, with no correction. The electrons' responses are plain r²SCAN's. The spectrum is of independent electrons on a finer mesh, with the empty bands raised by HSE06's shift. Tauc's line is fitted where α is 30,000 to 200,000 per cm, and no gap is given where it ends well below the cells' lowest transitions. The index is at 633 nm, from ε∞ in a finite field, with that spectrum's dispersion.", "check_against_measurements": {"summary": "Against measurements on dense films and bulk glasses of oxides and oxynitrides, this method's mean error, and its root-mean-square error in a change, were: density 1% low and 5% (45 cases); Young's modulus 18% low and 21% (29 cases); index 1% high and 3% (34 cases); dielectric constant κ 3% low and 37% (76 cases); Tauc gap 13% low and 23% (31 cases, and 1 with no value). Over amorphous materials of all sorts, they were 1% high and 2% for 50 bond lengths, and 1% high and 13% for 53 coordination numbers. No formation energy or thermal conductivity was compared.", "properties": {"density": {"bar": "met", "least_change_taken_as_resolved": "12%"}, "Young's modulus": {"bar": "missed, with an error in a change of 21% (23% among films), against a bar of 11% and 64% for predicting no change", "least_change_taken_as_resolved": "26%"}, "refractive index": {"bar": "missed, with an error in a change of 4.1% among films, against a bar of 3.5% and 19% for predicting no change", "least_change_taken_as_resolved": "7%"}, "dielectric constant κ": {"bar": "missed, with an error in a change of 37% (45% among films), against a bar of 15% and 90% for predicting no change", "least_change_taken_as_resolved": "57%"}, "Tauc gap": {"bar": "missed, with an error in a change of 23%, against a bar of 9% and 39% for predicting no change", "least_change_taken_as_resolved": "26%"}, "mean bond length": {"bar": "missed, with an error in a change of 2.7% among films, against a bar of 2% and 22% for predicting no change", "least_change_taken_as_resolved": "4%"}, "mean coordination number": {"bar": "missed, with an error in a change of 13% (15% among films), against a bar of 10% and 69% for predicting no change", "least_change_taken_as_resolved": "17%"}}}, "atoms_in_the_cell": {"Al": 37, "O": 60, "Y": 3}, "density_g_per_cm3": 3.495, "youngs_modulus_gpa": 185.698, "mean_coordination": 4.775, "mean_bond_length_angstrom": 1.858, "formation_energy_ev_per_atom": -3.286, "static_dielectric_constant": 10.211, "refractive_index": 1.723, "tauc_gap_ev": 5.739, "bulk_modulus_gpa": 137.244, "shear_modulus_gpa": 72.852, "electronic_dielectric_constant": 2.923, "hse06_gap_between_levels_at_gamma_ev": 5.592, "failures": [], "structure_from_the_learned_potential": {"cubic_cell_side_angstrom": 10.194, "positions_angstrom": {"Al": [[6.429, 8.125, 0.481], [0.511, 6.0, 7.516], [4.912, 4.589, 2.47], [8.397, 0.875, 3.337], [8.107, 5.889, 8.221], [8.781, 7.856, 2.365], [5.127, 1.622, 1.388], [3.246, 5.081, 6.892], [5.527, 1.751, 4.037], [8.799, 2.838, 8.491], [6.495, 1.29, 6.685], [5.306, 5.439, 8.885], [9.14, 9.855, 5.993], [2.039, 5.44, 2.2], [2.812, 5.161, 10.037], [5.513, 6.471, 5.233], [1.422, 7.872, 3.371], [4.187, 2.636, 8.819], [4.382, 7.435, 2.86], [8.574, 6.931, 5.372], [7.802, 0.517, 0.426], [9.703, 5.052, 0.329], [4.457, 9.575, 5.736], [2.159, 0.615, 3.98], [1.458, 2.909, 8.461], [3.326, 2.385, 5.827], [0.052, 0.314, 8.726], [1.482, 4.259, 4.353], [4.756, 10.105, 9.021], [6.878, 3.759, 0.468], [1.327, 8.783, 6.276], [6.919, 8.514, 7.322], [9.166, 7.767, 9.866], [3.475, 7.815, 7.778], [0.025, 2.337, 5.614], [6.178, 3.991, 6.555], [6.165, 9.28, 3.543]], "O": [[8.11, 8.827, 0.831], [4.838, 8.333, 4.42], [6.567, 4.65, 1.934], [2.932, 4.136, 5.373], [4.136, 1.244, 10.187], [1.798, 3.78, 2.705], [2.846, 2.182, 7.511], [6.225, 9.726, 9.934], [10.152, 2.461, 7.346], [6.039, 0.226, 5.191], [8.558, 6.603, 3.672], [10.01, 3.869, 4.788], [5.221, 8.871, 7.436], [1.27, 1.188, 9.605], [5.262, 1.273, 7.956], [9.786, 6.176, 9.005], [4.582, 4.085, 7.541], [1.507, 6.111, 3.766], [4.138, 6.556, 6.391], [7.712, 10.076, 6.977], [3.581, 6.123, 8.77], [4.7, 5.915, 3.661], [9.714, 8.246, 5.626], [7.441, 2.778, 7.155], [1.286, 5.624, 0.639], [1.922, 0.757, 2.287], [0.355, 10.079, 7.048], [2.739, 3.479, 9.659], [1.633, 1.99, 4.992], [0.206, 8.954, 9.559], [9.288, 3.96, 1.692], [5.96, 6.677, 9.919], [5.316, 3.88, 9.828], [1.622, 7.305, 7.227], [1.656, 9.174, 4.525], [1.619, 4.667, 7.565], [6.957, 7.532, 5.822], [6.766, 1.999, 0.738], [2.835, 7.913, 2.274], [8.712, 1.146, 9.197], [3.665, 5.372, 1.439], [7.954, 7.707, 8.482], [9.131, 5.821, 6.662], [3.746, 0.859, 4.774], [3.454, 8.881, 9.295], [5.476, 0.461, 2.676], [9.359, 0.976, 4.851], [8.888, 6.581, 0.999], [9.055, 1.017, 1.735], [7.928, 9.319, 3.454], [0.079, 3.509, 9.538], [6.548, 4.967, 5.117], [5.285, 2.591, 5.652], [8.031, 4.338, 9.398], [0.255, 8.397, 2.247], [6.545, 5.463, 7.611], [4.718, 2.835, 2.704], [5.847, 8.068, 2.152], [3.013, 9.198, 6.642], [7.29, 2.191, 3.755]], "Y": [[8.127, 4.364, 3.485], [0.647, 2.381, 1.292], [1.953, 9.447, 0.664]]}}, "structure_relaxed_by_dft": {"cubic_cell_side_angstrom": 10.187, "positions_angstrom": {"Al": [[6.431, 8.114, 0.478], [0.51, 5.989, 7.511], [4.898, 4.584, 2.469], [8.394, 0.875, 3.334], [8.101, 5.881, 8.214], [8.774, 7.848, 2.359], [5.112, 1.611, 1.389], [3.242, 5.086, 6.904], [5.518, 1.746, 4.035], [8.793, 2.833, 8.487], [6.495, 1.289, 6.681], [5.306, 5.422, 8.88], [9.133, 9.85, 5.978], [2.036, 5.454, 2.2], [2.799, 5.154, 10.028], [5.51, 6.473, 5.228], [1.42, 7.884, 3.368], [4.184, 2.627, 8.814], [4.382, 7.43, 2.86], [8.569, 6.924, 5.364], [7.798, 0.512, 0.429], [9.69, 5.048, 0.328], [4.455, 9.577, 5.735], [2.161, 0.625, 3.977], [1.456, 2.895, 8.463], [3.325, 2.39, 5.824], [0.049, 0.308, 8.714], [1.482, 4.284, 4.36], [4.757, 10.09, 9.007], [6.879, 3.747, 0.48], [1.329, 8.777, 6.269], [6.918, 8.507, 7.319], [9.17, 7.762, 9.859], [3.482, 7.806, 7.766], [0.029, 2.339, 5.613], [6.17, 3.99, 6.546], [6.164, 9.272, 3.547]], "O": [[8.11, 8.823, 0.827], [4.837, 8.328, 4.421], [6.554, 4.646, 1.939], [2.926, 4.144, 5.383], [4.127, 1.228, 10.177], [1.796, 3.799, 2.714], [2.849, 2.179, 7.51], [6.22, 9.72, 9.934], [10.148, 2.459, 7.344], [6.035, 0.229, 5.188], [8.544, 6.597, 3.664], [10.004, 3.866, 4.782], [5.222, 8.873, 7.436], [1.266, 1.196, 9.585], [5.263, 1.274, 7.955], [9.776, 6.166, 8.998], [4.581, 4.082, 7.539], [1.504, 6.125, 3.774], [4.144, 6.557, 6.395], [7.71, 10.068, 6.968], [3.575, 6.106, 8.756], [4.689, 5.91, 3.661], [9.71, 8.239, 5.617], [7.437, 2.778, 7.147], [1.276, 5.618, 0.64], [1.933, 0.772, 2.282], [0.352, 10.072, 7.037], [2.738, 3.47, 9.66], [1.635, 1.99, 4.996], [0.219, 8.944, 9.544], [9.269, 3.952, 1.689], [5.955, 6.672, 9.901], [5.316, 3.865, 9.825], [1.624, 7.287, 7.203], [1.653, 9.184, 4.521], [1.618, 4.659, 7.577], [6.953, 7.528, 5.818], [6.757, 1.987, 0.75], [2.835, 7.911, 2.272], [8.703, 1.136, 9.187], [3.659, 5.369, 1.432], [7.953, 7.702, 8.476], [9.125, 5.817, 6.654], [3.749, 0.864, 4.771], [3.459, 8.861, 9.288], [5.465, 0.452, 2.675], [9.356, 0.983, 4.845], [8.869, 6.574, 0.992], [9.054, 1.016, 1.732], [7.926, 9.313, 3.453], [0.073, 3.508, 9.535], [6.542, 4.97, 5.109], [5.279, 2.595, 5.647], [8.02, 4.331, 9.395], [0.252, 8.39, 2.238], [6.543, 5.453, 7.605], [4.708, 2.829, 2.705], [5.852, 8.059, 2.154], [3.012, 9.193, 6.64], [7.279, 2.185, 3.751]], "Y": [[8.113, 4.353, 3.491], [0.657, 2.391, 1.291], [1.969, 9.457, 0.653]]}}, "run_times": ["melt and quench on the learned potential PET-MAD-S 1.6 (with VASP's single points, to correct its pressure), 6 runs (100 atoms): 6,319 to 8,165 s each on 4 vCPUs (AMD EPYC).", "r²SCAN+rVV10 relaxation in VASP, 6 runs (100 atoms): 218 to 475 s each on 16 vCPUs (AMD EPYC).", "r²SCAN response to a field in VASP, 4 runs (100 atoms): 601 to 1,425 s each on 16 vCPUs (AMD EPYC, Intel Xeon).", "r²SCAN+rVV10 force constants in VASP, 4 runs (100 atoms): 387 to 879 s each on 16 vCPUs (AMD EPYC).", "r²SCAN+rVV10 elastic constants in VASP, 6 runs (100 atoms): 764 to 1,032 s each on 16 vCPUs (AMD EPYC).", "HSE06 levels in VASP, 4 runs (100 atoms): 126 to 198 s each on 16 vCPUs (AMD EPYC, Intel Xeon).", "r²SCAN optical spectrum in VASP, 4 runs (100 atoms): 409 to 784 s each on 16 vCPUs (AMD EPYC)."]}